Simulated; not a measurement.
{"formula": "Ba2US6", "space_group": "P4_2/nmc", "property": "band gap", "method": {"name": "HSE06, without phonons or spin–orbit coupling", "program": "dft", "known_error": "We have no test on such magnets, and in our tests on four magnetic dioxides of actinides HSE06 missed the measured gap by 0.3 eV on average."}, "notes": ["The least direct gap is taken within one spin.", "Spin–orbit coupling, which is left out, splits a partly filled f shell, and may change this gap markedly.", "The remaining notes are on the crystal's structure and ground state.", "A partly filled 5f shell has several states in r²SCAN, and a calculation can end in one that is up to 0.1 eV per atom above the lowest, with another gap and another ranking of the magnetic orders.", "The ground state's moments on uranium are the spins alone, without the orbital moments that spin–orbit coupling brings. The real moments on uranium, and their order, may be quite different, or they may vanish.", "r²SCAN puts the filled 5f levels of uranium too high and the empty ones too low, so the real gap may be much wider than r²SCAN's.", "r²SCAN+rVV10 can choose the wrong magnetic order, or give one to a crystal that really has none."], "caution": "The crystal's structure or ground state is in some doubt; see the notes after the results.", "values": {"band_gap_eV": 1.86, "gap_type": "indirect", "valence_top_at": "Γ", "conduction_bottom_at": "X", "least_direct_gap_eV": 2.06, "least_direct_gap_at": "X", "band_gap_with_spin_orbit_eV": null}, "structure": {"origin_choice": 2, "cell": {"a": 5.444, "c": 15.74}, "sites": [["Ba", "4c", 0.75, 0.25, 0.116], ["U", "2a", 0.75, 0.25, 0.75], ["S", "4d", 0.25, 0.25, 0.2274], ["S", "8g", 0.25, 0.559, 0.4166]], "relaxed_in": "r²SCAN+rVV10", "starting_structure": "a measured one from the Crystallography Open Database"}, "ground_state": {"method": "r²SCAN+rVV10", "program": "dft", "energy_above_hull_meV_per_atom": 0, "band_gap_eV": 0.45, "band_gap_with_spin_orbit_eV": 0.34, "magnetic_order": "ferromagnetic", "kind_of_order_is_decided_in_this_method": false}, "notes_on_the_results": {"notes": ["Both edges belong to the majority spin.", "HSE06 with spin–orbit coupling isn't set up here for magnets. The change that the coupling makes in r²SCAN+rVV10 would leave a gap of 1.75 eV, but what it does to this partly filled shell there needn't hold in HSE06.", "The remaining notes are on the crystal's structure and ground state.", "The magnetic order is undecided, since the lowest states are too close to rank with confidence.", "A distortion to a lower symmetry strains the crystal by up to 0.5% and shifts atoms by up to 0.02 Å, which is averaged out in the structure that is given."]}, "run_times": {"this_property": ["HSE06 single point with band energies, 2 runs (18 atoms, 18 k-points, bands at 10 k-points, spin-polarised): 11 to 35 min each on 16 vCPUs (AMD EPYC).", "PBEsol+U single point, 2 runs (18 atoms, 9 k-points, spin-polarised): 13 to 24 s each on 4 vCPUs (AMD EPYC).", "PBEsol+U search for the lowest filling of the orbitals (18 atoms, 9 k-points, spin-polarised, light settings): 1.7 min on 4 vCPUs (AMD EPYC).", "Together these used 12 vCPU-hours."]}}